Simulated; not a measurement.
{"formula": "KIO4", "space_group": "I4_1/a", "property": "point defect", "of": {"defect": "Nd on K's site"}, "method": {"name": "HSE06 supercell at one k-point, with the atoms held where r²SCAN left them after a search in PBEsol, and corrected for its size, with the 4f electrons of Nd held in the core, as many as Nd³⁺ has", "program": "VASP 6.6.1, with our DFT code for the band gap and the permittivities, and pydefect 0.10.1 for the correction", "known_error": "This sort of defect wasn't checked systematically, but donors' levels deeper than 0.1 eV were 0.3 eV from measured ones on average, and anion vacancies' 0.5 eV; any level at which the 4f shell of Nd gains or loses an electron is missing, and so is any charge that needs one."}, "notes": ["Charges from +2 to 0 were calculated, in a supercell of 60 atoms whose images lie 11.0 Å apart. There, at one mean-value k-point, away from Γ, VASP relaxed ten defect structures with PBEsol, and then, with r²SCAN, the best at each charge that the defect held. A relaxation stops, often at its first step in the second functional, once it is predicted to gain under 4 meV more in the first or 8 meV in the second, and that gain is counted. One that runs out of steps may have up to 50 meV left. The size correction (after Kumagai and Oba) uses a static permittivity of 5.4 to 5.9 by axis.", "The 4f electrons of Nd are held in the core, so any band edge, level or trapping that they would bring is left out.", "Only the nearest neighbours are listed, so longer bonds may be left out.", "The remaining notes are on the crystal's structure and ground state.", "The gap in r²SCAN is typically 20 to 30% too narrow, by our tests."], "caution": "Some of these results are doubtful; see the notes after them.", "structure": {"origin_choice": 2, "cell": {"a": 5.746, "c": 12.481}, "sites": [["K", "4a", 0, 0.25, 0.125], ["I", "4b", 0, 0.25, 0.625], ["O", "16f", 0.1334, 0.0314, 0.7046]], "relaxed_in": "r²SCAN", "starting_structure": "a calculated one from the Materials Project"}, "values": {"host_band_gap_eV": 4.44, "stable_charges": [2, 1, 0], "further_charges_may_be_stable": true, "transition_levels": [{"charges": "+2/+1", "above_valence_band_eV": 3.02, "below_conduction_band_eV": 1.42}, {"charges": "+1/0", "above_valence_band_eV": null, "below_conduction_band_eV": null}]}, "ground_state": {"method": "r²SCAN", "program": "our DFT code", "energy_above_hull_meV_per_atom": 78, "magnetic_order": "none"}, "notes_on_the_results": {"notes": ["VASP then ran HSE06 on two of the defect's structures and on the perfect cell, with the atoms held. Those are the states that were stable in r²SCAN or might become so, and the hybrid hasn't tested any other charge. The valence-band top is the perfect cell's highest level, moved by r²SCAN's step from its k-point to the true top, and the gap of 4.4 eV is HSE06's by our DFT code. These values leave out spin–orbit coupling, which hardly changes the ground state's gap.", "As the Fermi level rises through the gap, the defect's charge goes from +2 to +1, then 0. (+2/+1) lies 3.02 eV above the valence-band top and 1.42 eV below the conduction-band bottom. (+1/0) isn't settled: at a charge of 0, a further electron may well be held like the one before it, but this method can't show by how much. It isn't known whether the defect can turn negative.", "Counting from the valence-band top, the study from r²SCAN's energies, in the same gap, has (+2/+1) at 2.03 eV; (+1/0) not settled. That study's energy at a charge of +1 isn't plain r²SCAN's, whose self-interaction tends to spread a carrier. The trapped electron's energy is taken from its orbital, as calculated in the same structure without that carrier. Not all of that study's levels are settled.", "At a charge of +2, it has 8 O at 2.52 Å, where K had 8 O at 2.78 to 2.84 Å. At a charge of +1, with one unpaired electron and 80% of the atoms' spin on two O and one I, it has 8 O at 2.22 to 2.61 Å, where K had 8 O at 2.78 to 2.84 Å.", "With self-interaction taken out, the study in r²SCAN traps an electron 2.41 eV from the conduction-band bottom, at a charge of +1. Methods can differ by half an eV or more on such a carrier, even on one structure.", "HSE06 often makes so wide a gap too narrow, by a few tenths of an eV or, in the widest, by over 2 eV, so levels may lie further from one edge or both than is given, and one just inside the true gap may be missed."]}, "run_times": {"this_property": ["Our DFT code, r²SCAN single point (12 atoms, 4×4×4 k-mesh): 11 s on 4 vCPUs (Intel Xeon).", "Our DFT code, HSE06 single point with band energies (12 atoms, 32 k-points, bands at 1 k-point): 17 s on 16 vCPUs (AMD EPYC).", "Our DFT code, r²SCAN single point with band energies (12 atoms, 5×5×5 k-mesh, bands at 4 k-points): 13 s on 4 vCPUs (Intel Xeon).", "Our DFT code, r²SCAN DFPT Γ-point phonons, permittivity and Born charges with their ground state (12 atoms, 4×4×4 k-mesh, further k-points of its own for the field's response): 17 s on 16 vCPUs (AMD EPYC).", "pydefect, finite-size charge corrections, 14 runs: 1 to 3 s each on 4 vCPUs (AMD EPYC), summing to 32 s.", "Its runs, timed or not, include those on the perfect crystal, and the semilocal search for the defect's structures."]}}